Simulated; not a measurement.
{"formula": "TiB2", "space_group": "P6/mmm", "property": "Raman spectrum", "method": {"name": "harmonic modes at Γ, from force constants by perturbation theory in r²SCAN", "program": "The DFT code, with our own scripts for the modes and their symmetries", "known_error": "In our tests on 8 metals, half of 23 measured Raman lines were met within 2.1%, but three were 13 to 15% off."}, "notes": ["The lines' areas aren't calculated.", "The k-points can move a metal's low modes far: in our tests a denser mesh raised one by half in one metal, and made a large imaginary one real in another."], "caution": "Some of these results are doubtful; see the notes after them.", "structure": {"cell": {"a": 3.025, "c": 3.222}, "sites": [["Ti", "1a", 0, 0, 0], ["B", "2d", "1/3", "2/3", 0.5]], "relaxed_in": "r²SCAN", "starting_structure": "a measured one from the Crystallography Open Database"}, "values": {"lines_allowed_by_symmetry": 1, "strongest_line_cm-1": 890, "strongest_line_percent_of_area": null, "strongest_line_efficiency_1e-9_per_cm_per_sr": null, "total_efficiency_1e-9_per_cm_per_sr": null, "lines": [{"frequency_cm-1": 890, "symmetry": "E2g", "kinetic_energy_and_motion": "B 100%; stretches B–B"}], "optical_modes_by_where_symmetry_allows_them": {"Raman": "E2g", "infrared": "A2u + E1u", "neither Raman nor infrared": "B1g"}}, "ground_state": {"method": "r²SCAN", "program": "dft", "energy_above_hull_meV_per_atom": 0, "magnetic_order": "none"}, "notes_on_the_results": {"notes": ["In r²SCAN the crystal has no gap, so any laser would be in resonance.", "A separate calculation of its harmonic spectrum, by frozen waves, found no imaginary mode at its own wavevectors."]}, "run_times": {"this_property": ["r²SCAN DFPT Γ-point phonons with their ground state (3 atoms, 9,680 k-points): 76 s on 16 vCPUs (Intel Xeon)."]}}